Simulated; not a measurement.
{"formula": "PuHfF7", "space_group": "P2_1", "property": "magnetic ground state among collinear orders", "method": {"name": "r²SCAN+U (U = 1 eV on Pu)", "program": "dft", "known_error": "Our tests don't give its error for the magnetic order of a compound of Np or Pu, and it can choose the wrong order, or give one to a crystal that really has none."}, "notes": ["The moments are spins alone, and a site's is that within a sphere whose radius is about 0.4 of its atom's shortest bond.", "The values with spin–orbit coupling rest on a further run, with no atom moved and the spins started along c. All the others leave it out. A small change in an actinide's spin doesn't show that the coupling matters little.", "The moments on plutonium are the spins alone, without the orbital moment, which opposes the spin and is usually as large or larger. The real moments on plutonium, and their order, may be quite different, or they may vanish. With five 5f electrons plutonium's real moment is about 1 μB at most, and with six it is zero, so a larger spin here doesn't mean a larger real moment.", "With spin–orbit coupling a gap in r²SCAN+U is usually too narrow, so it needn't be nearer the real one than the gap without."], "caution": "Some of these results are doubtful; see the notes after them.", "values": {"magnetic_order": "ferromagnetic", "kind_of_order_is_decided_in_this_method": false, "net_moment_μB_per_formula_unit": 5.0, "magnetisation_T": 0.39, "site_moments_μB": {"Pu": 4.39}, "with_spin_orbit": {"sizes_of_spin_moments_μB": {"Pu": 4.24}, "net_spin_moment_μB_per_formula_unit": 4.85}, "without_it_on_the_same_k_points": {"sizes_of_spin_moments_μB": {"Pu": 4.39}, "net_spin_moment_μB_per_formula_unit": 5.0}, "list_of_orders": [{"order": "parallel spins", "energy_meV_per_magnetic_atom": 0}, {"order": "spins opposed in none of the Pu–Pu pairs at 4.44 Å, none at 6.24 Å and all at 6.75 Å", "energy_meV_per_magnetic_atom": 0.0}, {"order": "spins opposed in none of the Pu–Pu pairs at 4.44 Å, all at 6.24 Å and none at 6.75 Å", "energy_meV_per_magnetic_atom": 0.0}, {"order": "spins opposed in none of the Pu–Pu pairs at 4.44 Å, all at 6.24 Å and all at 6.75 Å", "energy_meV_per_magnetic_atom": 0.0}, {"order": "spins opposed in all of the Pu–Pu pairs at 4.44 Å, all at 6.24 Å and none at 6.75 Å", "energy_meV_per_magnetic_atom": 0.3}]}, "structure": {"cell": {"a": 6.241, "b": 5.831, "c": 8.479, "beta": 101.91}, "sites": [["Pu", "2a", 0.1651, 0, 0.1828], ["Hf", "2a", 0.3036, 0.9897, 0.7188], ["F", "2a", 0.0677, 0.3194, 0.0225], ["F", "2a", 0.0542, 0.2065, 0.7104], ["F", "2a", 0.1055, 0.7185, 0.7171], ["F", "2a", 0.2527, -0.0046, 0.4798], ["F", "2a", 0.356, 0.9811, 0.9612], ["F", "2a", 0.4523, 0.2641, 0.2793], ["F", "2a", 0.4714, 0.7404, 0.2595]], "relaxed_in": "r²SCAN+U (U = 1 eV on Pu)", "starting_structure": "a guess, made by putting other elements into another crystal's structure, and relaxing or resizing it with learned potentials"}, "ground_state": {"method": "r²SCAN+U", "program": "dft", "energy_above_hull_meV_per_atom": 43}, "notes_on_the_results": {"notes": ["By their coarse meshes of k-points, the list's energies can be several meV off.", "The lowest orders that were compared lie within 1 meV per magnetic atom of each other, so in this method the crystal would order only below about 10 K, if at all, unless other pairs of spins couple more strongly.", "The magnetic order is undecided, since the lowest states are too close to rank with confidence. One of them has opposed spins and no net moment, and the values are for another. The pairs that F bridges at over 140° are Pu–F–Pu at 4.44 Å (150°).", "This is the lowest state found from ten collinear starts. The list's distances and energies, per Pu, are from rougher runs with fewer k-points, on the structure relaxed from parallel spins. With the full k-points, and relaxed only where that promised a gain, the best other state lies within 0.1 meV per Pu of it. The list leaves out further states, from 0.0 up.", "The electrons with a U may settle in several states, and this is the lowest that a search found in this cell."]}}